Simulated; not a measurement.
{"formula": "ScFe4P2", "space_group": "P4_2/mnm", "property": "barrier to an atom's migration", "of": {"atom": "Fe", "mechanism": "vacancy", "path": "the easiest that leads in all three directions"}, "method": {"name": "r²SCAN in a supercell, on paths from nudged elastic bands in the learned potential PET-OMat", "program": "The DFT code, with UPET 0.3.1 and ASE 3.30 for the paths", "known_error": "For vacancies in eight pure metals in our tests, plain r²SCAN missed measured barriers by 0.12 eV on average."}, "notes": ["The barrier is the least energy, above the lowest form of one isolated vacancy, at which the hops that were found join into one network in three directions. The energy to make the vacancy, its binding to other defects, and zero-point motion are left out.", "The supercell has 56 atoms and repeats every 10.1 Å, with the crystal's lattice held. The vacancy is neutral, since the crystal is a metal.", "The potential's own figures come from structures that the learned potential PET-OMat relaxed and DFT didn't. The potential was trained on PBE.", "Only hops between Fe's own sites were tried, though in an alloy a path through another element's may be lower.", "The search follows a limited number of forms and hops, and can miss a lower path.", "Fixed settings of the search for hops, unless a run says otherwise: BFGS relaxes the defect's forms to 0.015 eV/Å or for 150 steps, whichever comes first. Each hop is first relaxed halfway along, in up to 5 of the roomiest ways past the atoms in between. Only hops that may bear on a barrier, and a few more, get a band, by one of those ways. Another way gets one only if its middle lies below that band's top, so a lower way can be missed. A band starts with 5 to 9 images between its ends, and has springs of 1 eV/Å² and the improved tangent. FIRE moves it to 0.3 eV/Å or for 25 steps, and then, with its top image climbing and looser limits for the others, to 0.04 eV/Å or for 80 steps. A band that passes a resting place is split there. A top image that hasn't settled is then moved on its own, by BFGS. A hop is given up if its ends relax to other places, if over 0.12 eV/Å is left on its top image, or if an atom jumps over 2.2 Å between images. In a larger cell BFGS relaxes each form and saddle to 0.01 eV/Å or for 110 steps, with a saddle kept from moving along its unstable mode, or along its band if none is found. It counts as lost there if its fastest atom's distance to one of its 4 nearest neighbours changes by over 0.3 Å. Any band still running 120 minutes into the search is stopped, and so is any relaxation at 180 minutes.", "Fixed settings of the denser bands in PET-OMat: up to 12 hops that still have no saddle, and may decide the easiest path or the barrier that was asked for, get such bands from two starts, and keep the lower. Those have 7 to 35 images between their ends, whatever number the run has set, and springs of 5 eV/Å². FIRE moves them whole for up to 250 steps, and only then do their top images climb, by BFGS. They are given up 220 minutes into the search, and in this potential the search's other two limits on time are 180 minutes longer than usual.", "Fixed settings of DFT's correction of a hop: it takes up to 10 quasi-Newton steps, which start from the potential's force constants and move no atom over 0.2 Å. They end once the next is predicted to change the energy by under 0.02 eV, or 0.06 after the last that is allowed, and that change is added. A saddle whose first forces reach 0.15 eV/Å (rms) is also tested by a step off it, if any step is left.", "The remaining notes are on the crystal's structure and ground state.", "r²SCAN puts the magnetic metals Cr, Fe and Co too low in energy beside many of their compounds, so one that has been made can seem unstable, most of all where that element is among its competing phases.", "r²SCAN can give a metal moments that are too large, or that the real one lacks, and can choose the wrong order."], "caution": "Some of these results are doubtful; see the notes after them.", "structure": {"cell": {"a": 7.197, "c": 3.529}, "sites": [["Sc", "2a", 0, 0, 0], ["Fe", "8i", 0.1611, 0.5863, 0], ["P", "4f", 0.2914, 0.2914, 0]], "relaxed_in": "r²SCAN", "starting_structure": "a calculated one from the Materials Project"}, "values": {"barrier_in_all_three_directions_eV": 1.12, "hops_calculated_in_DFT": [{"between": "two Fe sites", "length_Å": 2.56, "saddle_above_the_lowest_form_eV": 0.93}, {"between": "two Fe sites", "length_Å": 2.57, "direction": "along ⟨110⟩", "saddle_above_the_lowest_form_eV": 1.12}], "neighbours_of_the_moving_atom": {"at_the_limiting_saddle": "4 P at 2.23 to 2.52 Å and 2 Sc at 2.72 Å", "nearest_other_atom_there": "Sc at 3.27 Å", "nearest_P_there_had_they_not_moved": "2.12 to 2.81 Å", "nearest_P_when_it_is_on_its_lattice_site": "3 at 2.32 Å"}, "by_the_learned_potential_alone": {"barrier_in_all_three_directions_without_size_correction_eV": 1.62, "energies_along_the_limiting_hop_without_size_correction_eV": [0.0, 0.46, 1.28, 1.62, 1.25, 0.36, 0.01], "limiting_hop_bows_by_Å": 0.4}}, "ground_state": {"method": "r²SCAN", "program": "dft", "energy_above_hull_meV_per_atom": 19, "magnetic_order": "ferromagnetic"}, "notes_on_the_results": {"notes": ["The barrier isn't corrected for the strain between the defect and its periodic copies, which is often worth 0.1 eV. The potential's correction, from a cell of 224 atoms (14.4 Å), wasn't applied, since the potential misses r²SCAN's energy for a form or saddle here by over 0.2 eV. With the larger cell's energies, the potential's own barrier would go from 1.62 to 1.68 eV. No elastic band was run there, and its forms and saddles were only relaxed again, so one of them may have turned into another.", "The supercell's net moment is 77.4 μB with the vacancy at rest, and 77.2 at the saddle, where the moving Fe has 2.6. Each was started from one pattern of spins, and other states of the spins or orbitals, which weren't searched, could shift the barrier.", "On the potential's vacancy and saddle, r²SCAN found forces of 0.19 eV/Å (rms). Relaxing them in r²SCAN moved atoms by up to 0.17 Å. That took 2 steps for the vacancy and 4 steps for the saddle.", "Of 4 candidate hops, the potential has a finished band for 3. With no correction for the cell's size, it has the limiting hop's top at 1.62 eV. The lowest hop that this calculation left to the potential is one of 2.63 Å along ⟨210⟩, with its top at 1.19 eV. Those with no finished band include one of 3.53 Å along c, whose roughly relaxed middle lies at 3.06 eV.", "The easiest path, which crosses the crystal along c, takes 0.94 eV with a size correction, by a calculation that rests partly on structures which only the potential relaxed.", "For such a defect a potential can be much farther from DFT than for a simple ion in a salt. To the potential this lattice is stretched, with a mean tension of 7.2 GPa, which can shift its own values. PET-OMat takes no spins as input, and learned mostly from parallel ones.", "In the supercell the potential has 0.85 eV for the saddle that limits its own easiest path, and on the same structures, with no atom moved, a second potential, MACE-MPA-0, has 0.85 eV."]}, "run_times": {"this_property": ["The learned potential PET-OMat, relaxations and nudged elastic bands for a vacancy's hops, then single points of the smaller cell in MACE-MPA-0 (55 atoms, at least 3 paths, minima and saddles relaxed again with 223 atoms): 1.8 min on 16 vCPUs (AMD EPYC).", "The learned potential PET-OMat, finite-difference Hessian to precondition DFT's steps, 3 runs (55 atoms): 26 to 52 s each on 4 vCPUs (AMD EPYC), summing to 2.2 min.", "r²SCAN single point, 13 runs (55 atoms, 75 k-points, spin-polarised): 87 s to 3.8 min each on 16 vCPUs (AMD EPYC), summing to 37 min.", "Together these used 10 vCPU-hours."]}}